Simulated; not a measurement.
{"material": "amorphous SiO₂/largely crystalline HfO₂ with an oxide layer of 75% Ba and 25% Nb", "family": "dipole layers between amorphous silica and largely crystalline hafnia", "design": {"dopant": "Nb", "codopant": "Ba", "share": 75}, "added_cations_1e14_per_cm2": {"Ba": 5.44, "Nb": 1.81}, "method": "Learned potentials made this structure. NEP89 quenched the two films, and PET-MAD relaxed them, and then, with every mass set to 25 u, melted the middle of the stack at 5000 K, held it at 3200 K for 4.5 ps, cooled it to 1400 K in 9 ps and then to 100 K, and relaxed it. r²SCAN at 500 eV (PAW, Γ point, dipole correction) then relaxed it for up to 12 steps, towards 0.12 eV/Å. Atoms tagged 0 stayed where the potentials put them, and those tagged 2 moved as one body. The undoped stacks' and crystalline oxides' values were calculated beforehand in the DFT code, with the same PAW files. A threshold shift is the vacuum step of a blank, which is the same stack with a layer of HfO₂, less this stack's.", "check_against_measurements": "This method missed its check: for six elements, differences between mean shifts were 0.32 V off, where 0.25 was allowed and predicting no change gives 0.44. That supports a large change's direction, and not its size. The other quantities are unchecked. No measured shift was compared for Ba. No measured shift was compared for Nb.", "limits": "There is no silicon channel, gate metal or fixed charge, and the layer was put at the interface by hand. The potentials have no explicit long-range electrostatics. PET-MAD's energies favour large dipoles more than r²SCAN's do, so it probably exaggerates differences between layers. The slab's free faces can set its gap. The melt's height is fixed by an assumed volume for each oxide, which the added thickness mostly repeats.", "note": "This is one small glass. Its step scatters from glass to glass by 0.6 to 1.2 V, depending on the layer, so only the mean of many is a prediction. A state's shares are as the DFT code divides it among the atoms, and another division would give other shares.", "zero_of_the_shifts": "The blank only adds HfO₂ to HfO₂, which should shift nothing, yet its vacuum step lies 0.26 ± 0.05 V from that of the stack with no layer, for an unknown cause. So the zero of these shifts is unsure by about that much, and those from the blank were mostly more negative than the measured ones.", "threshold_shift_of_all_cells_V": {"mean": -1.18, "standard_error": 0.075, "cells": 127, "mean_from_the_stack_with_no_layer": -0.92}, "r2SCAN": {"vacuum_step_hafnia_less_silica_eV": -0.663, "slab_gap_eV": 3.585, "highest_filled_state_shares": {"Si": 0.0, "O": 0.94, "Hf": 0.06, "Ba": 0.0, "Nb": 0.01}, "lowest_empty_state_shares": {"Si": 0.0, "O": 0.34, "Hf": 0.1, "Ba": 0.01, "Nb": 0.55}, "threshold_shift_V": -1.429, "largest_force_left_eV_per_angstrom": 0.06, "dopants": {"Ba": {"effective_coordination_number": 5.45, "oxygen_bond_angstrom": 2.726, "share_of_its_oxygens_on_Si": 0.46, "share_of_its_oxygens_on_Hf": 0.54}, "Nb": {"effective_coordination_number": 4.54, "oxygen_bond_angstrom": 1.93, "share_of_its_oxygens_on_Si": 0.0, "share_of_its_oxygens_on_Hf": 0.9}}, "Si_O_Si_bridges": 45, "oxygens_on_one_Si": 6, "O_O_bonds": 0}, "structure_from_the_learned_potentials": {"cell_angstrom": [10.5, 10.5, 30.0], "elements": "Si O Si Si Si O O O O Si O O Si O O O O O Si O O Si O O Si Si O Si O Si O O O O Si O O Si O Si O O O Si Si O Si Si Si O Si O O O Si O O O O O O O O Si O O O O O Si O O O Hf Hf Hf Hf Hf Hf O Hf O Hf O O O O O Hf Hf O O O O Hf O O O Hf O O O O O Hf O O O O Hf Hf Hf Hf O O O O O O O O Hf O Hf O O O Hf O O O O Hf O O O O Hf O Hf O O Hf O O O O Ba O O Ba Ba O Nb Ba O Ba Ba Nb O O O O", "tags": "1111011000111011111000110010011000100100011110010011110001100100001101111212212111112121222112222111121212112122121122111121122111221122222212221111111111111111111", "positions_angstrom": [[9.223, 8.822, 12.003], [9.281, 10.423, 11.948], [5.155, 8.495, 11.077], [2.155, 7.083, 9.644], [8.864, 7.868, 6.536], [10.267, 2.191, 12.444], [1.258, 5.731, 9.897], [5.533, 2.681, 6.874], [7.373, 4.471, 6.234], [2.384, 2.802, 9.089], [2.234, 9.543, 13.158], [9.491, 4.342, 10.482], [4.889, 5.532, 11.826], [10.433, 10.126, 8.764], [4.197, 9.603, 10.325], [9.0, 1.438, 9.943], [8.958, 8.154, 10.542], [3.318, 1.649, 9.901], [7.799, 7.559, 9.575], [9.747, 3.645, 5.585], [7.304, 3.575, 8.678], [9.928, 2.061, 5.965], [6.03, 5.448, 12.916], [8.007, 8.472, 13.031], [4.35, 5.27, 8.994], [6.373, 3.944, 7.384], [0.025, 8.129, 12.642], [0.784, 9.171, 7.752], [3.167, 4.187, 8.874], [2.195, 5.176, 13.248], [1.778, 8.911, 21.008], [6.188, 0.344, 5.855], [8.029, 0.079, 7.7], [1.421, 7.861, 8.438], [0.607, 4.51, 10.724], [2.064, 2.247, 7.626], [4.922, 0.519, 8.207], [6.273, 1.586, 12.216], [10.311, 8.581, 6.615], [8.949, 4.845, 6.366], [3.718, 6.763, 9.073], [2.046, 7.926, 11.008], [5.529, 9.114, 12.52], [8.476, 4.616, 9.216], [4.609, 0.592, 9.779], [1.906, 10.106, 7.069], [2.13, 1.106, 6.492], [9.115, 1.527, 11.572], [5.07, 1.144, 6.707], [5.334, 5.141, 7.725], [6.756, 9.434, 13.53], [3.345, 6.862, 18.978], [5.876, 1.021, 10.691], [7.721, 5.95, 9.741], [7.746, 10.481, 6.094], [3.649, 1.097, 5.909], [9.071, 6.394, 5.861], [5.18, 4.917, 10.342], [3.456, 4.856, 12.27], [9.815, 1.931, 7.594], [0.899, 1.515, 5.494], [6.995, 0.511, 13.275], [9.45, 4.824, 7.923], [9.256, 0.728, 8.533], [8.181, 7.773, 8.021], [7.981, 8.925, 5.655], [4.502, 7.105, 11.544], [7.714, 2.381, 11.947], [8.751, 1.072, 5.377], [1.68, 8.169, 12.603], [6.406, 8.222, 10.059], [1.227, 3.099, 10.167], [2.642, 2.716, 18.528], [6.978, 9.163, 24.193], [5.675, 3.875, 17.879], [8.728, 6.579, 23.095], [5.225, 1.328, 23.092], [3.397, 2.577, 20.387], [5.226, 6.577, 23.096], [9.066, 6.454, 21.006], [7.272, 5.701, 20.47], [4.618, 4.067, 19.663], [7.232, 9.873, 20.471], [4.656, 2.399, 16.954], [1.724, 10.458, 24.563], [7.71, 3.244, 17.856], [10.481, 5.171, 22.615], [9.736, 0.921, 17.867], [10.477, 9.166, 24.194], [1.726, 6.578, 23.099], [10.473, 10.42, 22.61], [2.37, 4.247, 14.561], [2.639, 10.41, 18.611], [3.474, 10.415, 22.608], [10.477, 3.914, 24.196], [6.978, 2.441, 22.804], [1.724, 2.764, 24.62], [5.224, 6.332, 20.984], [2.887, 3.547, 16.532], [7.316, 0.452, 18.792], [4.843, 1.268, 20.922], [8.728, 8.015, 24.621], [10.436, 2.682, 19.447], [5.226, 10.456, 24.565], [5.286, 7.522, 19.0], [10.478, 7.696, 22.804], [1.636, 1.788, 16.398], [1.985, 1.202, 20.836], [8.724, 10.457, 24.569], [3.282, 5.599, 20.467], [8.728, 1.328, 23.094], [3.477, 9.164, 24.193], [0.104, 8.06, 20.488], [1.726, 8.018, 24.623], [1.405, 6.354, 20.938], [7.187, 7.846, 19.736], [6.978, 10.414, 22.609], [3.476, 7.69, 22.807], [5.082, 9.199, 20.158], [8.415, 1.276, 20.899], [10.016, 5.404, 18.688], [3.254, 10.019, 20.513], [10.476, 2.448, 22.801], [9.022, 4.966, 16.871], [1.858, 5.012, 17.356], [6.977, 7.69, 22.805], [8.723, 5.206, 24.566], [10.402, 4.572, 20.414], [2.502, 7.77, 16.319], [9.099, 9.286, 20.497], [5.226, 2.764, 24.618], [3.473, 5.163, 22.613], [1.228, 1.328, 18.355], [0.476, 8.057, 18.543], [6.974, 5.164, 22.61], [3.476, 2.441, 22.805], [5.224, 5.205, 24.568], [3.475, 3.912, 24.196], [8.728, 2.765, 24.622], [1.724, 1.33, 23.09], [10.248, 6.603, 16.273], [5.227, 8.015, 24.619], [6.977, 3.912, 24.194], [1.726, 5.207, 24.575], [6.475, 9.152, 15.054], [4.976, 2.19, 12.854], [8.361, 3.973, 20.356], [9.844, 1.475, 15.073], [2.128, 6.796, 13.453], [9.479, 3.795, 15.404], [5.045, 6.791, 15.145], [2.519, 1.542, 12.574], [4.502, 4.896, 16.71], [1.328, 6.844, 17.292], [4.241, 10.327, 16.479], [7.577, 5.905, 16.037], [8.186, 8.432, 17.154], [8.483, 4.984, 13.319], [8.591, 1.961, 19.14], [5.537, 8.301, 17.297], [0.864, 4.751, 12.321], [2.001, 4.004, 20.723], [6.474, 5.674, 18.644]]}, "structure_after_r2SCAN": {"cell_angstrom": [10.5, 10.5, 30.0], "elements": "Si O Si Si Si O O O O Si O O Si O O O O O Si O O Si O O Si Si O Si O Si O O O O Si O O Si O Si O O O Si Si O Si Si Si O Si O O O Si O O O O O O O O Si O O O O O Si O O O Hf Hf Hf Hf Hf Hf O Hf O Hf O O O O O Hf Hf O O O O Hf O O O Hf O O O O O Hf O O O O Hf Hf Hf Hf O O O O O O O O Hf O Hf O O O Hf O O O O Hf O O O O Hf O Hf O O Hf O O O O Ba O O Ba Ba O Nb Ba O Ba Ba Nb O O O O", "tags": "1111011000111011111000110010011000100100011110010011110001100100001101111212212111112121222112222111121212112122121122111121122111221122222212221111111111111111111", "positions_angstrom": [[9.127, 8.834, 11.99], [9.162, 10.422, 11.948], [5.05, 8.438, 10.974], [2.13, 7.054, 9.63], [8.864, 7.868, 6.536], [10.24, 2.156, 12.372], [1.212, 5.703, 9.779], [5.533, 2.681, 6.874], [7.373, 4.471, 6.234], [2.384, 2.802, 9.089], [2.205, 9.449, 13.216], [9.432, 4.291, 10.433], [4.812, 5.502, 11.829], [10.433, 10.126, 8.764], [4.097, 9.55, 10.225], [8.941, 1.428, 9.924], [8.859, 8.166, 10.535], [3.281, 1.633, 9.899], [7.735, 7.549, 9.549], [9.747, 3.645, 5.585], [7.304, 3.575, 8.678], [9.928, 2.061, 5.965], [5.941, 5.475, 12.918], [7.905, 8.458, 13.002], [4.35, 5.27, 8.994], [6.373, 3.944, 7.384], [-0.07, 8.124, 12.62], [0.784, 9.171, 7.752], [3.167, 4.187, 8.874], [2.016, 5.122, 13.147], [0.7, 8.976, 20.811], [6.188, 0.344, 5.855], [8.029, 0.079, 7.7], [1.421, 7.861, 8.438], [0.528, 4.506, 10.62], [2.064, 2.247, 7.626], [4.922, 0.519, 8.207], [6.173, 1.539, 12.22], [10.311, 8.581, 6.615], [8.949, 4.845, 6.366], [3.718, 6.763, 9.073], [1.962, 7.856, 11.019], [5.451, 9.111, 12.369], [8.447, 4.622, 9.198], [4.549, 0.557, 9.768], [1.906, 10.106, 7.069], [2.13, 1.106, 6.492], [9.052, 1.522, 11.546], [5.07, 1.144, 6.707], [5.334, 5.141, 7.725], [6.581, 9.349, 13.486], [2.25, 6.934, 18.731], [5.808, 0.947, 10.697], [7.682, 5.946, 9.714], [7.746, 10.481, 6.094], [3.649, 1.097, 5.909], [9.071, 6.394, 5.861], [5.142, 4.89, 10.354], [3.366, 4.833, 12.282], [9.815, 1.931, 7.594], [0.899, 1.515, 5.494], [6.818, 0.445, 13.325], [9.45, 4.824, 7.923], [9.256, 0.728, 8.533], [8.181, 7.773, 8.021], [7.981, 8.925, 5.655], [4.403, 7.069, 11.516], [7.641, 2.277, 11.98], [8.751, 1.072, 5.377], [1.59, 8.12, 12.614], [6.302, 8.162, 9.96], [1.198, 3.097, 10.13], [1.595, 2.787, 18.372], [5.866, 9.22, 23.973], [4.706, 3.866, 17.744], [7.616, 6.636, 22.874], [4.113, 1.384, 22.872], [2.342, 2.659, 20.223], [4.113, 6.634, 22.875], [7.986, 6.528, 20.78], [6.167, 5.794, 20.274], [3.56, 4.13, 19.496], [6.114, 9.948, 20.25], [3.682, 2.373, 16.866], [0.612, 10.515, 24.343], [6.752, 3.289, 17.623], [9.368, 5.228, 22.395], [8.731, 0.959, 17.683], [9.365, 9.223, 23.974], [0.613, 6.634, 22.879], [9.361, 10.477, 22.39], [1.939, 4.062, 14.348], [1.573, 10.414, 18.39], [2.362, 10.472, 22.388], [9.365, 3.971, 23.976], [5.865, 2.498, 22.584], [0.612, 2.821, 24.399], [4.096, 6.424, 20.763], [1.996, 3.528, 16.388], [6.264, 0.527, 18.584], [3.77, 1.31, 20.72], [7.616, 8.072, 24.401], [9.38, 2.748, 19.265], [4.113, 10.513, 24.344], [4.219, 7.581, 18.724], [9.365, 7.753, 22.584], [0.725, 1.771, 16.233], [0.911, 1.257, 20.562], [7.612, 10.514, 24.348], [2.199, 5.679, 20.242], [7.615, 1.385, 22.873], [2.365, 9.221, 23.972], [-0.974, 8.134, 20.286], [0.614, 8.074, 24.402], [0.317, 6.426, 20.735], [6.07, 7.895, 19.564], [5.866, 10.471, 22.388], [2.363, 7.747, 22.586], [4.004, 9.264, 19.89], [7.328, 1.344, 20.701], [9.167, 5.493, 18.524], [2.182, 10.07, 20.289], [9.364, 2.505, 22.581], [8.112, 4.928, 16.829], [0.961, 5.075, 17.033], [5.865, 7.747, 22.585], [7.611, 5.263, 24.345], [9.355, 4.636, 20.26], [1.414, 7.965, 16.147], [7.996, 9.346, 20.156], [4.114, 2.821, 24.398], [2.36, 5.22, 22.392], [0.213, 1.376, 18.202], [-0.582, 8.11, 18.348], [5.862, 5.221, 22.39], [2.363, 2.498, 22.584], [4.112, 5.262, 24.348], [2.363, 3.969, 23.975], [7.616, 2.822, 24.401], [0.611, 1.386, 22.87], [9.356, 6.597, 16.047], [4.114, 8.072, 24.399], [5.864, 3.969, 23.973], [0.614, 5.264, 24.355], [6.214, 8.94, 14.946], [4.875, 2.188, 12.803], [7.289, 4.071, 20.092], [8.998, 1.562, 14.873], [1.99, 6.728, 13.455], [8.731, 3.879, 15.343], [4.569, 6.755, 15.0], [2.369, 1.589, 12.588], [3.626, 4.889, 16.534], [0.377, 6.902, 17.126], [2.979, 10.215, 16.204], [6.78, 5.977, 15.999], [7.408, 8.569, 17.2], [8.409, 5.619, 13.529], [7.573, 2.003, 18.944], [4.51, 8.379, 17.036], [0.72, 4.832, 12.185], [0.924, 4.073, 20.541], [5.396, 5.733, 18.452]]}, "run_times": ["melt and quench of 2 cells with the learned potential PET-MAD, 64 runs (163 atoms): 2,901 to 10,385 s each on 4 vCPUs (AMD EPYC, Intel Xeon).", "r²SCAN relaxation, 127 runs (163 atoms): 127 to 1,508 s each on 16 vCPUs (AMD EPYC, Intel Xeon).", "HSE06 single point, 4 runs (163 atoms): 476 to 915 s each on 16 vCPUs (AMD EPYC, Intel Xeon)."]}